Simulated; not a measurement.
{"formula": "CoCrSe4", "space_group": "C2/m", "property": "relaxed structure and formation energy", "method": {"name": "r²SCAN+rVV10", "program": "dft", "known_error": "On layered crystals in our tests, it missed measured formation enthalpies by 0.08 eV per atom and volumes by 1.9% on average. Its competing phases and elements may have used any of our builds. Put on one zero, their energies agreed within 0.13 meV per atom in nine of ten, but about one magnetic run in fifty ended in another state."}, "notes": ["The hull is built from a list of measured and predicted phases of these elements, in the same method. Most of those were relaxed by a learned potential and then loosely by DFT, which in a few left the potential's cell as it was.", "In our tests the cohesive energies of 22 transition metals missed by 0.4 eV per atom on average, and a compound carries its elements' errors in proportion.", "The states at the Fermi level are averaged over about 0.1 eV.", "A label such as Se1 counts that element's sites, in the structure's order.", "Our list of phases has no other structure of this formula, so none was compared.", "Without a U, r²SCAN+rVV10 can turn an insulating sulfide or selenide with moments into a metal, as r²SCAN did GaV₄S₈ in our tests, though most such metals had no gap in HSE06 either.", "r²SCAN+rVV10 can give a metal moments that are too large, or that the real one lacks, and can choose the wrong order."], "caution": "Some of these results are doubtful; see the notes after them.", "structure": {"cell": {"a": 12.575, "b": 3.484, "c": 5.958, "beta": 118.35}, "sites": [["Co", "2a", 0, 0, 0], ["Cr", "2d", 0, 0.5, 0.5], ["Se", "4i", 0.1262, 0, 0.4514], ["Se", "4i", 0.3787, 0, 0.0311]], "relaxed_in": "r²SCAN+rVV10", "before_relaxation": {"source": "a calculated one from the Alexandria database", "space_group": "C2/m", "cell": {"a": 12.932, "b": 3.491, "c": 5.94, "beta": 117.25}, "sites": [["Co", "2a", 0, 0, 0], ["Cr", "2d", 0, 0.5, 0.5], ["Se", "4i", 0.1238, 0, 0.4507], ["Se", "4i", 0.3812, 0, 0.0344]]}}, "values": {"formation_energy_eV_per_atom": -0.443, "energy_above_hull_meV_per_atom": 87, "cohesive_energy_eV_per_atom": 3.7, "band_gap_eV": 0.0, "states_at_fermi_level_per_eV_per_atom": 0.56, "unenhanced_sommerfeld_coefficient_mJ_per_K2_per_mol_of_atoms": 1.33, "density_g_per_cm3": 6.17, "volume_Å3_per_atom": 19.14, "magnetic_order": "ferromagnetic", "kind_of_order_is_decided_in_this_method": false, "net_moment_μB_per_formula_unit": 2.48, "dimensions_of_bonding": 2, "is_polar": false, "nearest_neighbours_Å": {"Co–Se": 2.38, "Cr–Se": 2.46}, "neighbours": {"Co": "6 Se (4 at 2.38 and 2 at 2.39 Å) [CoSe₆ octahedron, angles 86 to 94°]", "Cr": "6 Se (4 at 2.46 and 2 at 2.47 Å) [CrSe₆ octahedron]", "Se1": "1 Co at 2.39 Å and 2 Cr at 2.46 Å", "Se2": "2 Co at 2.38 Å and 1 Cr at 2.47 Å"}, "shortest_distances_of_other_pairs_Å": {"Co–Cr": 3.45, "Co–Co": 3.48, "Cr–Cr": 3.48}, "lowest_mixture_of_other_formulas": [{"formula": "CoSe2", "space_group": "Pnnm", "share_of_atoms": 0.5, "formation_energy_eV_per_atom": -0.363, "structure_is_from": "the Materials Project"}, {"formula": "Cr2Se3", "space_group": "R-3", "share_of_atoms": 0.417, "formation_energy_eV_per_atom": -0.834, "structure_is_from": "the Materials Project"}, {"formula": "Se", "share_of_atoms": 0.083}], "energy_above_that_mixture_meV_per_atom": 87}, "notes_on_the_results": {"notes": ["DFT reaches this structure both by itself and after a learned potential has taken the relaxation's first steps. No distortion of lower symmetry was looked for, except any that an order of spins or orbitals brings, so the crystal may be unstable against one.", "Through its 6 Se, Co shares edges with 2 Co and 4 Cr. Through its 6 Se, Cr shares edges with 4 Co and 2 Cr.", "The strongest bonds, judged by their lengths, form layers, and the shortest contact between those is Se–Se at 3.37 Å.", "The formation energy is relative to ferromagnetic fcc Co (lower in r²SCAN+rVV10 than its usual form), antiferromagnetic bcc Cr and trigonal Se.", "The magnetic order is undecided, since the lowest states are too close to rank with confidence."]}, "run_times": {"relaxation_and_ground_state": ["The learned potential PET-OMat, first guess at the structure, which DFT may not use (6 atoms): 9 s on 4 vCPUs (Intel Xeon).", "r²SCAN+rVV10 single point, 3 runs (6 atoms): from 7 s (80 k-points, spin-polarised) to 12 s (384 k-points, light settings) on 4 vCPUs, summing to 26 s.", "r²SCAN+rVV10 single point, 19 runs (spin-polarised, light settings): from 5 s (6 atoms, 480 k-points) to 31 s (24 atoms, 108 k-points) on 16 vCPUs, summing to 4.9 min.", "r²SCAN+rVV10 relaxation, 12 runs (spin-polarised): from 12 s (6 atoms, 384 k-points, 6 steps) to 2.8 min (24 atoms, 240 k-points, 3 steps) on 16 vCPUs, summing to 12 min.", "r²SCAN+rVV10 single point with band energies (6 atoms, 960 k-points, bands at 483 k-points, spin-polarised): 36 s on 16 vCPUs (Intel Xeon).", "Together these used 4.7 vCPU-hours."]}}